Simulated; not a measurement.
{"formula": "PdGeTe3", "space_group": "C2/m", "property": "relaxed structure and formation energy", "method": {"name": "r²SCAN+rVV10", "program": "dft", "known_error": "On crystals of molecules or chains in our tests, it missed measured formation enthalpies by 0.07 eV per atom and volumes by 3% on average. Its competing phases and elements may have used any of our builds. Put on one zero, their energies agreed within 0.13 meV per atom in nine of ten, but about one magnetic run in fifty ended in another state."}, "notes": ["The values with spin–orbit coupling rest on a further run, with no atom moved. All the others leave it out.", "The hull is built from a list of measured and predicted phases of these elements, in the same method. Most of those were relaxed by a learned potential and then loosely by DFT, which in a few left the potential's cell as it was.", "In our tests the cohesive energies of 22 transition metals missed by 0.4 eV per atom on average, and a compound carries its elements' errors in proportion.", "A label such as Te1 counts that element's sites, in the structure's order.", "The formation energy is relative to fcc Pd (ferromagnetic in r²SCAN+rVV10, unlike the real metal; the moments lower that metal by about 10 meV per Pd atom), diamond Ge and trigonal Te.", "Our list of phases has no other structure of this formula, so none was compared.", "Without spin–orbit coupling, a narrow gap in r²SCAN+rVV10 of a compound of Sb, Te, Hg or Tl can be too wide as well as too narrow."], "caution": "Some of these results are doubtful; see the notes after them.", "structure": {"cell": {"a": 15.896, "b": 3.938, "c": 9.96, "beta": 104.41}, "sites": [["Pd", "4i", 0.1203, 0, 0.4692], ["Ge", "4i", 0.4112, 0, 0.1941], ["Te", "4i", 0.1322, 0, 0.979], ["Te", "4i", 0.3097, 0, 0.3638], ["Te", "4i", 0.4207, 0, 0.7083]], "relaxed_in": "r²SCAN+rVV10", "before_relaxation": {"source": "a calculated one from the Alexandria database", "space_group": "C2/m", "cell": {"a": 16.151, "b": 3.986, "c": 11.037, "beta": 105.21}, "sites": [["Pd", "4i", 0.1216, 0, 0.4484], ["Ge", "4i", 0.4066, 0, 0.2301], ["Te", "4i", 0.1509, 0, 0.926], ["Te", "4i", 0.3138, 0, 0.3967], ["Te", "4i", 0.4239, 0, 0.714]]}}, "values": {"formation_energy_eV_per_atom": -0.155, "energy_above_hull_meV_per_atom": 82, "cohesive_energy_eV_per_atom": 3.36, "band_gap_eV": 0.28, "gap_is_direct": false, "least_direct_gap_eV": 0.3, "density_g_per_cm3": 6.18, "volume_Å3_per_atom": 30.19, "magnetic_order": "none", "formation_energy_with_spin_orbit_eV_per_atom": -0.149, "band_gap_with_spin_orbit_eV": 0.32, "least_direct_gap_with_spin_orbit_eV": 0.37, "dimensions_of_bonding": 1, "is_polar": false, "nearest_neighbours_Å": {"Ge–Te": 2.59, "Pd–Te": 2.62}, "neighbours": {"Pd": "5 Te (2 at 2.62, 2 at 2.64 and 1 at 3.43 Å) [PdTe₄ square, angles 82 to 98°]", "Ge": "4 Te (2 at 2.59 and 2 at 2.61 Å) [GeTe₄ tetrahedron, angles 99 to 120°]", "Te1": "2 Ge at 2.59 Å (99° apart)", "Te2": "1 Ge at 2.61 Å and 3 Pd (2 at 2.64 and 1 at 3.43 Å)", "Te3": "1 Ge at 2.61 Å and 2 Pd at 2.62 Å"}, "shortest_distances_of_other_pairs_Å": {"Pd–Pd": 3.94, "Ge–Ge": 3.94}, "lowest_mixture_of_other_formulas": [{"formula": "PdTe2", "space_group": "P-3m1", "share_of_atoms": 0.6, "formation_energy_eV_per_atom": -0.349, "structure_is_from": "the Materials Project"}, {"formula": "GeTe", "space_group": "R-3m", "share_of_atoms": 0.4, "formation_energy_eV_per_atom": -0.069, "structure_is_from": "Alexandria"}], "energy_above_that_mixture_meV_per_atom": 82}, "notes_on_the_results": {"notes": ["DFT reaches this structure both by itself and after a learned potential has taken the relaxation's first steps. No distortion of lower symmetry was looked for, except any that an order of spins or orbitals brings, so the crystal may be unstable against one.", "With a gap as narrow as this crystal's, r²SCAN+rVV10 can put the wrong valley lowest, as it does in Ge.", "The crystal's relaxation moved far from the starting structure.", "Through its 5 Te, Pd shares edges with 4 Pd, and corners with 5 Ge. Through its 4 Te, Ge shares corners with 5 Pd and 2 Ge (Ge–Te–Ge 99°).", "The strongest bonds, judged by their lengths, form chains, and the shortest contact between those is Pd–Te at 3.43 Å.", "No moments survive from a start with parallel spins.", "The band gap is indirect, from a point near k = (0.15, 0, 0.39) to a point near k = (0.15, 0, 0.48). At their nearest, the two edges' k-points lie 0.05 Å⁻¹ apart. The least direct gap lies at a point near k = (0.14, 0, 0.45). Here k is in the reciprocal axes of the conventional cell.", "Spin–orbit coupling changes the gap by at most a third, and on average narrows the direct gaps by under a third of the least one, so the bands are taken not to be inverted by it."]}, "run_times": {"relaxation_and_ground_state": ["The learned potential PET-MAD, first guess at the structure, which DFT may not use (10 atoms): 13 s on 4 vCPUs (AMD EPYC).", "r²SCAN+rVV10 single point, 3 runs (10 atoms): from 14 s (60 k-points) to 20 s (36 k-points, spin-polarised) on 4 vCPUs (AMD EPYC), summing to 53 s.", "r²SCAN+rVV10 single point, 2 runs (10 atoms, 192 k-points): 10 to 11 s each on 16 vCPUs (AMD EPYC).", "r²SCAN+rVV10 relaxation, 4 runs (10 atoms): from 9 s (36 k-points, 8 steps) to 12 s (36 k-points, 6 steps) on 16 vCPUs (AMD EPYC), summing to 41 s.", "r²SCAN+rVV10 single point with band energies, 2 runs (10 atoms, 96 k-points): 7 s (bands at 30 k-points) and 18 s (bands at 141 k-points) on 16 vCPUs (AMD EPYC).", "r²SCAN+rVV10 single point with band energies (10 atoms, 96 k-points, bands at 6 k-points): 15 s on 4 vCPUs (AMD EPYC).", "r²SCAN+rVV10+SOC single point with band energies, 2 runs (10 atoms, 60 k-points): 12 s (bands at 14 k-points) and 17 s (with a search for the band edges over many further k-points) on 16 vCPUs (AMD EPYC).", "Together these used 36 vCPU-minutes."]}}